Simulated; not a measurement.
{"formula": "K3NaZn2Ge2", "space_group": "Pm", "property": "spin–orbit splittings at the band edges", "method": {"name": "r²SCAN with spin–orbit coupling", "program": "dft", "known_error": "In our tests on 11 semiconductors with no atom heavier than tellurium, r²SCAN's split-off energies were typically 5% under the measured ones (in Carrier and Wei, arXiv:cond-mat/0403409), while its gaps are usually too narrow, and its spin splittings have had only one test against measurement (Sakano et al., arXiv:1205.3005)."}, "notes": ["The bands, and so the gap, were made self-consistent with spin–orbit coupling, with no atom moved.", "Coordinates of k are in the reciprocal axes of the conventional cell."], "caution": "The crystal's structure or ground state is in some doubt; see the notes after the results.", "values": {"r²SCAN_gap_without_the_coupling_eV": 0.4, "r²SCAN_gap_with_the_coupling_eV": 0.39, "valence_top_at": "zone-boundary point k = (0.5, 0, −0.5)", "conduction_bottom_at": "near k = (0.08, 0, 0.08)", "valence_spin_splitting_meV": 0, "valence_spin_splitting_coefficient_α_eV_Å": "under 0.05", "conduction_spin_splitting_meV": 7}, "structure": {"cell": {"a": 6.306, "b": 5.859, "c": 6.537, "beta": 105.01}, "sites": [["K", "1a", 0, 0, 0], ["K", "1a", 0.3571, 0, 0.678], ["K", "1b", 0.0809, 0.5, 0.3782], ["Na", "1b", 0.7177, 0.5, 0.6977], ["Zn", "2c", 0.5474, 0.247, 0.2037], ["Ge", "1a", 0.7889, 0, 0.4517], ["Ge", "1b", 0.332, 0.5, 0.9422]], "relaxed_in": "r²SCAN", "starting_structure": "a calculated one from the Open Quantum Materials Database"}, "ground_state": {"method": "r²SCAN", "program": "dft", "energy_above_hull_meV_per_atom": 15, "magnetic_order": "none"}, "notes_on_the_results": {"notes": ["Without the coupling, neither edge is a threefold level that lies clear of the other bands, so no split-off energy is given.", "Spins at the valence edge: the band's two branches lie within 1 meV of each other. Near the zone-boundary point k = (0.5, 0, −0.5) they have no splitting that is linear in k, or one with a coefficient under 0.05 eV Å. The fit gives about 0.010, which is too small to be resolved here.", "Spins at the conduction edge: the band's two branches lie 6.6 meV apart. The edge lies 0.134 Å⁻¹ from Γ, where time reversal makes them meet, and 52 meV lower than the band there. That is more than the splitting, so the edge has been moved by something else, and no linear coefficient describes it. Close to Γ the band's branches part by 2αk, with α of 0.09 eV Å along [0 1 0], under 0.05 roughly along [3 0 1], and next to nothing at right angles to both, which doesn't count as the edge's.", "The remaining notes are on the crystal's structure and ground state.", "In r²SCAN, a gap as narrow as this crystal's is often half the real one, or less."]}, "run_times": {"this_property": ["r²SCAN+SOC single point with band energies (8 atoms, 72 k-points, with a search for the band edges over many further k-points): 47 s on 16 vCPUs (Intel Xeon)."]}}